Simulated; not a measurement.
{"series": "Loss of H from MH3Br as a radical, in the gas", "what_changes": "the central atom, M", "about": "These values are gathered from the members' own records, and the series may have further members that aren't given here. A pair of members is compared in the methods that have both. The methods disagree on it if two put it in opposite orders, each by more than any stated margin, and it's otherwise too close to tell if one is within that margin. Signs are counted likewise. A percentage is null where the mean size is within the margin. Agreement between methods doesn't show that they're right.", "quantities": [{"quantity": "the reaction's enthalpy at 298 K, in kJ/mol", "methods_and_checks": ["Single points, in Gaussian bases, on PBE0-D3(BJ) structures, with shared vibrational and spin–orbit terms. CCSD(T) is in a triple-zeta basis, with MP2's correction to quadruple zeta. A member may never have been made. The check that follows covers only the members that are marked as within it. On 36 measured main-group bond enthalpies (nearly all to H, halogens or alkyls, and none of them to Ga or In), ωB97M-V is off by a mean of 10 kJ/mol (3.1%), and passes the marks that were set beforehand."], "members": [{"member": "CH3Br", "note": "It's within the check.", "ωB97M-V": 420.6, "PBE0-D3(BJ)": 405.8, "r²SCAN-D4": 399.3, "ωB97M(2)": 422.5, "CCSD(T)": 420.3}, {"member": "SiH3Br", "note": "It's within the check.", "ωB97M-V": 382.6, "PBE0-D3(BJ)": 360.2, "r²SCAN-D4": 360.9, "ωB97M(2)": 382.8, "CCSD(T)": 381.3}, {"member": "GeH3Br", "note": "It's within the check.", "ωB97M-V": 340.7, "PBE0-D3(BJ)": 330.3, "r²SCAN-D4": 331.2, "ωB97M(2)": 347.5, "CCSD(T)": 348.9}, {"member": "SnH3Br", "note": "It's within the check.", "ωB97M-V": 308.1, "PBE0-D3(BJ)": 296.2, "r²SCAN-D4": 295.6, "ωB97M(2)": 311.7, "CCSD(T)": 311.9}], "agreement": {"margin": 4.0, "all methods": {"on_each_member's_sign": {"agree": 4, "disagree": 0}, "on_each_pair's_order": {"agree": 6, "disagree": 0}}, "PBE0-D3(BJ) against ωB97M-V": {"on_each_member's_sign": {"agree": 4, "disagree": 0}, "on_each_pair's_order": {"agree": 6, "disagree": 0}, "mean_difference": -14.9, "mean_absolute_difference_as_percent_of_the_mean_size": 4.1, "mean_absolute_difference_in_changes_between_members_as_percent_of_their_mean_size": 10.3}, "r²SCAN-D4 against ωB97M-V": {"on_each_member's_sign": {"agree": 4, "disagree": 0}, "on_each_pair's_order": {"agree": 6, "disagree": 0}, "mean_difference": -16.3, "mean_absolute_difference_as_percent_of_the_mean_size": 4.5, "mean_absolute_difference_in_changes_between_members_as_percent_of_their_mean_size": 12.0}, "ωB97M(2) against ωB97M-V": {"on_each_member's_sign": {"agree": 4, "disagree": 0}, "on_each_pair's_order": {"agree": 6, "disagree": 0}, "mean_difference": 3.12, "mean_absolute_difference_as_percent_of_the_mean_size": 0.9, "mean_absolute_difference_in_changes_between_members_as_percent_of_their_mean_size": 5.7}, "CCSD(T) against ωB97M-V": {"on_each_member's_sign": {"agree": 4, "disagree": 0}, "on_each_pair's_order": {"agree": 6, "disagree": 0}, "mean_difference": 2.6, "mean_absolute_difference_as_percent_of_the_mean_size": 0.9, "mean_absolute_difference_in_changes_between_members_as_percent_of_their_mean_size": 8.6}}}, {"quantity": "the length of the bond that breaks, in Å", "methods_and_checks": ["Relaxed in PBE0-D3(BJ), in the DFT code. On 33 measured gas-phase bond lengths, PBE0-D3(BJ) is off by a mean of 0.009 Å (0.5%), and passes the marks that were set beforehand."], "members": [{"member": "CH3Br", "PBE0-D3(BJ)": 1.085}, {"member": "SiH3Br", "PBE0-D3(BJ)": 1.48}, {"member": "GeH3Br", "PBE0-D3(BJ)": 1.523}, {"member": "SnH3Br", "PBE0-D3(BJ)": 1.702}]}]}